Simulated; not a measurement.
{"formula": "Li2Mg3PuO6", "space_group": "C2/m", "property": "band gap", "method": {"name": "HSE06, without phonons or spin–orbit coupling", "program": "dft", "known_error": "We have no test on such magnets, and in our tests on four magnetic dioxides of actinides HSE06 missed the measured gap by 0.3 eV on average."}, "notes": ["The least direct gap is taken within one spin.", "Spin–orbit coupling, which is left out, splits a partly filled f shell, and may change this gap markedly.", "Coordinates of k are in the reciprocal axes of the conventional cell.", "The remaining notes are on the crystal's structure and ground state.", "A partly filled 5f shell has several states in r²SCAN, and a calculation can end in one that is up to 0.1 eV per atom above the lowest, with another gap and another ranking of the magnetic orders.", "r²SCAN puts the filled 5f levels of plutonium too high and the empty ones too low, so the real gap may be much wider than r²SCAN's, as it was by 1.5 to 2 eV in our tests of three dioxides.", "r²SCAN can choose the wrong magnetic order, or give one to a crystal that really has none."], "caution": "The crystal's structure or ground state is in some doubt; see the notes after the results.", "values": {"band_gap_eV": 3.55, "gap_type": "indirect", "valence_top_at": "zone-boundary point k = (0, 1, 0.5)", "conduction_bottom_at": "zone-boundary point k = (0, 0, 0.5)", "least_direct_gap_eV": 3.64, "least_direct_gap_at": "zone-boundary point k = (0, 1, 0.5)", "band_gap_with_spin_orbit_eV": null}, "structure": {"cell": {"a": 5.274, "b": 9.161, "c": 5.378, "beta": 108.41}, "sites": [["Li", "4g", 0, 0.1654, 0], ["Mg", "2c", 0, 0, 0.5], ["Mg", "4h", 0, 0.3249, 0.5], ["Pu", "2b", 0, 0.5, 0], ["O", "4i", 0.2592, 0, 0.2679], ["O", "8j", 0.2433, 0.1653, 0.7314]], "relaxed_in": "r²SCAN", "starting_structure": "a calculated one from the Alexandria database"}, "ground_state": {"method": "r²SCAN", "program": "dft", "energy_above_hull_meV_per_atom": 62, "band_gap_eV": 1.17, "band_gap_with_spin_orbit_eV": 1.17, "magnetic_order": "ferromagnetic", "kind_of_order_is_decided_in_this_method": false}, "notes_on_the_results": {"notes": ["Both edges belong to the majority spin.", "HSE06 with spin–orbit coupling isn't set up here for magnets. The change that the coupling makes in r²SCAN would leave a gap of 3.56 eV, but what it does to this partly filled shell there needn't hold in HSE06.", "The remaining notes are on the crystal's structure and ground state.", "The ground state's moments on plutonium are the spins alone, without the orbital moments that spin–orbit coupling brings. The real moments on plutonium, and their order, may be quite different, or they may vanish.", "The magnetic order is undecided, since the lowest states are too close to rank with confidence.", "The gap depends on the order: in r²SCAN and on the same k-points, another state, with opposed spins and no net moment, has a gap that is 0.06 eV wider."]}, "run_times": {"this_property": ["HSE06 single point with band energies, 2 runs (12 atoms, 4×4×4 k-mesh, bands at 1 k-point, spin-polarised): 92 s to 1.7 min each on 16 vCPUs (Intel Xeon).", "PBEsol+U single point, 2 runs (12 atoms, 3×3×3 k-mesh, spin-polarised): 11 to 12 s each on 4 vCPUs (Intel Xeon).", "PBEsol+U search for the lowest filling of the orbitals (12 atoms, 3×3×3 k-mesh, spin-polarised, light settings): 85 s on 4 vCPUs (Intel Xeon).", "Together these used 59 vCPU-minutes."]}}